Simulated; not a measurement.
{"formula": "Eu7Cl2F12", "space_group": "P-6", "property": "core-level binding energy in X-ray photoemission", "of": {"line": "Eu 3d5/2"}, "method": {"name": "HSE06 without the valence electrons' spin–orbit coupling, with a core electron taken out of one atom in a supercell of 63 atoms, and the valence electrons relaxed (ΔSCF)", "program": "dft", "known_error": "In our tests without moments, this calculation in HSE06 put 15 measured lines of elements past Ti too low by 0.4 to 2.8 eV, so only differences between one element's crystals should be set against measurements."}, "notes": ["The spins were started in the crystal's ferromagnetic order. The calculated moment on Eu, if it is real, would split the line into a multiplet. The hole's spin is lined up with it in the cheaper way, and only that one energy is given. Whether the hole leaves its atom in the same spin state isn't checked.", "Counted from the valence band's top, an energy tells as much of that top as of the atom's charge, and a spectrum that is counted from the Fermi level would lie higher.", "A real line of Eu is often split, since a hole can change the filling of the f shell or couple to it, and this gives only one energy for it.", "The sites of Eu are numbered as the structure lists them, and a value without a site is the mean over its atoms.", "The energies are the calculation's own, with no measured line to set their scale. In the supercell, the DFT code's search for a lower state of the electrons was off. Satellites, vibrations and surfaces are left out.", "The remaining notes are on the crystal's structure and ground state.", "r²SCAN can make the volume of a compound of divalent Eu 5% too small.", "r²SCAN puts europium's filled 4f states too high, so the real gap may be much wider than r²SCAN's.", "r²SCAN can choose the wrong magnetic order, or give one to a crystal that really has none."], "caution": "The crystal's structure or ground state is in some doubt; see the notes after the results.", "values": {"binding_energy_from_the_valence_band_top_eV": 1120.89, "binding_energy_from_the_valence_band_top_by_site_eV": {"Eu1": 1121.05, "Eu2": 1120.96, "Eu3": 1120.77}, "counted_from": "the valence band's top"}, "structure": {"cell": {"a": 9.98, "c": 3.894}, "sites": [["Eu", "1a", 0, 0, 0], ["Eu", "3j", 0.4104, 0.1119, 0], ["Eu", "3k", 0.1148, 0.7119, 0.5], ["Cl", "1c", "1/3", "2/3", 0], ["Cl", "1f", "2/3", "1/3", 0.5], ["F", "3j", 0.1192, 0.2762, 0], ["F", "3j", 0.4303, 0.3688, 0], ["F", "3k", 0.0479, 0.4353, 0.5], ["F", "3k", 0.2153, 0.1203, 0.5]], "relaxed_in": "r²SCAN", "starting_structure": "a calculated one from the Materials Project"}, "ground_state": {"method": "r²SCAN", "program": "dft", "energy_above_hull_meV_per_atom": 0, "magnetic_order": "ferromagnetic", "kind_of_order_is_decided_in_this_method": false}, "notes_on_the_results": {"notes": ["The same calculation in plain r²SCAN gives a mean of 1126.28 eV. Part of that difference is the core's own, and alike in all of the element's crystals.", "The hole leaves the supercell charged. The DFT code adds 0.69 eV for its periodic images, with the electrons' permittivity of 2.9 to 3.0 that it gives in PBEsol+U.", "The remaining notes are on the crystal's structure and ground state.", "The magnetic order is undecided, since the lowest states are too close to rank with confidence.", "The gap depends on the order: in r²SCAN and on the same k-points, another state, with a net moment of 7.0 μB per formula unit, has a gap that is 0.14 eV wider."]}, "run_times": {"this_property": ["HSE06 single point (21 atoms, 54 k-points, spin-polarised): 4.0 min on 16 vCPUs (Intel Xeon).", "PBEsol+U DFPT permittivity and Born charges with their ground state (21 atoms, 144 k-points, further k-points of its own for the field's response, spin-polarised): 3.0 min on 16 vCPUs (Intel Xeon).", "pydefect, image-charge correction: 2 s on 4 vCPUs (AMD EPYC).", "HSE06 ΔSCF core-level binding energy from a ground state and a core-hole run, 3 runs (63 atoms, 18 k-points, spin-polarised): 66 min to 2.0 h each on 32 vCPUs (Intel Xeon), summing to 5.0 h.", "r²SCAN single point (21 atoms, 54 k-points, spin-polarised): 72 s on 4 vCPUs (Intel Xeon).", "r²SCAN ΔSCF core-level binding energy from a ground state and a core-hole run, 3 runs (63 atoms, 18 k-points, spin-polarised): 7.8 to 16 min each on 16 vCPUs, summing to 33 min.", "Together these used 172 vCPU-hours."]}}